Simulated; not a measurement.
{"formula": "TiSi2", "space_group": "Fddd", "property": "surface energy and work function", "of": {"face": "(0 0 1)", "termination": "TiSi2, with TiSi2 at 2.13 Å beneath it as cut"}, "method": {"name": "r²SCAN on a slab", "program": "dft", "known_error": "In our r²SCAN tests, work functions were 0.2 eV too low on average and up to 0.7 (37 faces of 16 crystals), and five elements' mean surface energies within 21% of measurement; compounds' are untested."}, "notes": ["The surface stress is rough: in our test on one face of a metal, it went from 0.8 to 1.9 N/m with the mesh and the thickness.", "The cut breaks 20.3 Ti–Si (2.54 Å), 10.2 Si–Si (2.52 Å) and 10.2 Ti–Ti (3.19 Å) bonds per nm², for the two new faces together.", "The slab is bare and stoichiometric. A learned potential (PET-OMat) chose its cut and starting positions, from which r²SCAN relaxed it. A reconstruction may have been missed, and no other thickness was tried.", "The remaining notes are on the crystal's structure and ground state.", "A real form can lie above another if it is made at high pressure or temperature. DFT can also misrank two forms, as r²SCAN puts rutile above anatase, and hcp Co above bcc."], "values": {"surface_energy_J_per_m2": 2.0, "work_function_eV": 3.6, "tensile_surface_stress_averaged_over_directions_N_per_m": 3.1, "outer_atoms_move_out_from_slab_middle_A": {"Ti": 0.0, "Si": -0.01}}, "measured": ["The measured work function is 4.53 eV, on a bulk sample, the higher of two measurements, the other being 4.10 eV (quoted by Drummond, 1999).", "A measured value depends on the face, and on how clean and flat the surface was.", "Measured on TiSi2 (Fddd): work function 3.95 eV.", "Measured on TiSi2 (Fddd): work function 4.1 eV.", "Measured on TiSi2 (Fddd): work function 4 eV."], "structure": {"origin_choice": 2, "cell": {"a": 4.779, "b": 8.24, "c": 8.514}, "sites": [["Ti", "8a", 0.125, 0.125, 0.125], ["Si", "16f", 0.125, 0.4624, 0.125]], "relaxed_in": "r²SCAN", "starting_structure": "a measured one from the Crystallography Open Database", "slab": {"atoms": 24, "thickness_A": 17.0, "surface_cell": {"a": 4.76, "b": 4.76, "gamma": 119.8}}}, "ground_state": {"method": "r²SCAN", "program": "dft", "energy_above_hull_meV_per_atom": 23, "magnetic_order": "none"}, "notes_on_the_results": {"notes": ["The remaining notes are on the crystal's structure and ground state.", "The crystal lies 23 meV per atom above another structure of this formula, one from the Materials Project in space group Cmcm."]}, "run_times": {"this_property": ["The learned potential PET-OMat, first guess at the structure, which DFT may not use (6 atoms): 10 s on 4 vCPUs (AMD EPYC).", "The learned potential PET-OMat, screening and relaxations of candidate slabs, 3 runs (at most 112 atoms): from 21 s (1 face) to 1.7 min (14 faces) on 16 vCPUs, summing to 2.9 min.", "r²SCAN relaxation in a fixed cell, 3 runs (24 atoms, 64 k-points, cell with vacuum): from 37 s (4 steps) to 81 s (5 steps) on 16 vCPUs (AMD EPYC), summing to 3.1 min.", "r²SCAN single point, 4 runs: from 10 s (6 atoms, 2,592 k-points) to 24 s (24 atoms, 144 k-points, cell with vacuum) on 16 vCPUs (AMD EPYC), summing to 69 s.", "r²SCAN single point, 2 runs (6 atoms, 2,304 k-points): 12 s each on 4 vCPUs (AMD EPYC).", "Together these used 1.9 vCPU-hours.", "These runs were for 3 cuts of its faces together."]}}